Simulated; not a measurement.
{"fragment": "Ru(chd)(CO)3", "formula": "RuC9H8O3", "abbreviations": {"chd": "1,3-cyclohexadiene, C6H8"}, "face": "RuAl(110)", "about": "Part of a network of reactions for the thermal atomic layer deposition of RuAl on itself. The slab was cut from the crystal at rev-vdW-DF2's lattice (a = 2.993 Å), and is 6.3 Å thick, with its lowest 50% of atoms held and Al and Ru outermost. In rev-vdW-DF2 its surface energy is 42% above that of the lowest face that was tried, (100), at chemical potentials midway between those of the film's equilibria with its two neighbouring solids. In rev-vdW-DF2's tests of this slab with Cl, CO and an adatom, a finer k-mesh than the energies' moved an energy of adsorption by up to 0.007 eV (0.4%), a wider cell (where the site was the same) by 0.01 eV (0.6%), and more held layers by 0.05 eV (2.7%), where the percentages are of those energies' mean size. The clean slab has no moment in rev-vdW-DF2, but r²SCAN+rVV10 has a magnetic state that is 1 meV an atom lower, which isn't used.", "method": "Plane-wave PAW DFT. rev-vdW-DF2 made the structures and vibrations, from starts that learned potentials proposed, and r²SCAN+rVV10, optB88-vdW and RPBE are single points on those structures. optB88-vdW is close kin to rev-vdW-DF2, so their agreement shows little, and RPBE has no dispersion, so it binds large fragments too weakly. A star marks what is adsorbed. Each fragment is alone in its cell on a clean face, where a film that grows is crowded and rough. Energies are electronic, with no zero-point energy unless they say so. The slab is Al56Ru56, with its lowest 56 atoms held, in a cell of 1.77 nm² by 25 Å, with a dipole correction. Its k-mesh is 2×2 shifted for structures and 3×3 shifted for energies, which are extrapolated from a Gaussian smearing of 0.2 eV. Each energy had a search for lower electronic states. rev-vdW-DF2's also tested for a magnet, and the other methods have spin only where it found one. Free molecules and solids were relaxed in rev-vdW-DF2 too, in cells and meshes of their own, and each method has one cutoff for them and the slab. Atoms count as bonded within 1.22 times the sum of their covalent radii plus 0.1 Å, and hollows of different stacking aren't told apart. Wavenumbers are with the slab held still, so by the reduced mass the stretch of a bond to one of its atoms is too low, by up to about half where that atom is much the lighter.", "search": "The learned potential PET-MAD relaxed 112 starts, which were made by bringing the free molecule down onto the face, and as that could put its centre on the slab, 72 more that were docked. It then tried 96 changes to the lowest. Another learned potential relaxed 144 more starts. DFT relaxed 5 of the proposed structures. Its state came from none of those searches' starts, but from a second search or a saddle's descent.", "known_errors": ["Against 9 binding energies of H, O and small molecules on Ru, Rh and Ir, derived from measurements, the mean absolute error was 0.33 eV (29% of the mean size) in rev-vdW-DF2, 0.49 (43%) in r²SCAN+rVV10, 0.33 (29%) in optB88-vdW and 0.29 (25%) in RPBE. In rev-vdW-DF2, all of them were too strong. RPBE's error is mostly that of NH₃ and two alkanes, which it binds too weakly or not at all. In rev-vdW-DF2, 7 differences between them of over 0.2 eV (0.61 on average) were 25% off, and 100% had the right sign. So rev-vdW-DF2 missed our pass mark (0.2 eV and 25%, with differences under 50% off and 85% right in sign). Trends between faces are barely tested. No measured case had a halogen, a precursor or a large ligand, or was on Mo or a compound.", "In all 26 whole reactions that were checked against tabulated enthalpies (of metal halides, carbonyls and RuO₄), all four methods put the way from the gaseous precursor to the film too far uphill, by a mean 1.6 to 1.9 eV a molecule (47% to 57% of the mean size). Their spread doesn't show this error, and how it's shared among the steps is unknown.", "A random 75 early fragments were searched again, about three times as hard and from another seed. In rev-vdW-DF2 that found a state over 0.1 eV lower (3% of a mean formation energy) in 6 of them, by at most 0.8 eV. The larger ones among them had had about 50 to 65 starts on PET-MAD, where later ones have 112."], "first_starts_that_became_something_else_on_PET-MAD": {"Ru(chd)(CO)2* + CO*": 5}, "adsorption_energy_eV": {"reaction": "Ru(chd)(CO)3(g) → Ru(chd)(CO)3*", "rev-vdW-DF2": -3.78, "r²SCAN+rVV10": -4.35, "optB88-vdW": -3.54, "RPBE": -1.34, "range": "3.01 eV, 93% of their mean size (0.81 eV without RPBE)", "signs": "agree"}, "formation_energy_eV": {"reaction": "Ru(solid) + 9 CH4(g) + 3 H2O(g) → Ru(chd)(CO)3* + 17 H2(g)", "rev-vdW-DF2": 8.23, "r²SCAN+rVV10": 9.24, "optB88-vdW": 8.15, "RPBE": 11.65, "range": "3.50 eV, 38% of their mean size (1.09 eV without RPBE)", "signs": "agree"}, "desorption": {"about": "Whole, by detailed balance with an ideal gas, assuming that every collision sticks with no barrier, on 15 sites a nm². It may react sooner. The adsorbate's atoms vibrate harmonically on a rigid slab, with imaginary modes and those under 50 cm⁻¹ raised to that, which understates the entropy of what is loosely bound.", "°C": [200, 300, 400], "rev-vdW-DF2_zero_point_change_on_adsorbing_eV": -0.05, "free_energy_of_adsorption_at_10_Pa_eV": {"rev-vdW-DF2": [-2.18, -1.84, -1.5], "r²SCAN+rVV10": [-2.75, -2.41, -2.08], "optB88-vdW": [-1.94, -1.6, -1.27], "RPBE": [0.26, 0.59, 0.93]}, "log10_rate_constant_per_s": {"rev-vdW-DF2": [-19.5, -12.5, -7.6], "r²SCAN+rVV10": [-25.6, -17.6, -11.9], "optB88-vdW": [-17.0, -10.4, -5.9], "RPBE": [6.4, 8.9, 10.6], "range": [32.0, 26.5, 22.5], "range_without_RPBE": [8.6, 7.2, 6.0]}}, "in_rev-vdW-DF2": {"bonded": "Ru to 2 Al and 2 Ru; C to 1 Al and 2 Ru (×3); O to 1 Ru (×3)", "bonds_to_the_slab_Å": {"Ru1–Al(s)": [2.67, 2.67], "Ru1–Ru(s)": [2.82, 2.95], "C16–Ru(s)": [2.12, 2.2], "C16–Al(s)": [2.3], "O17–Ru(s)": [2.25], "C18–Ru(s)": [2.04, 2.14], "C18–Al(s)": [2.28], "O19–Ru(s)": [2.26], "C20–Ru(s)": [2.0, 2.35], "C20–Al(s)": [2.33], "O21–Ru(s)": [2.19]}, "own_bonds_Å": {"Ru1–C2": 2.23, "Ru1–C4": 2.16, "C2–C4": 1.44, "Ru1–C6": 2.24, "C4–C6": 1.43, "C6–C8": 1.51, "C8–C11": 1.54, "Ru1–C14": 2.38, "C2–C14": 1.41, "C11–C14": 1.5, "Ru1–C16": 2.07, "C16–O17": 1.24, "Ru1–C18": 2.23, "C18–O19": 1.25, "Ru1–C20": 2.1, "C20–O21": 1.25}, "bader_charge_e": -2.09, "bader_charges_e": {"Ru1": 0.3, "C2": -0.08, "C4": -0.1, "C6": -0.08, "C8": 0.06, "C11": 0.06, "C14": -0.09, "C16": 0.27, "O17": -1.07, "C18": 0.21, "O19": -1.07, "C20": 0.28, "O21": -1.08}, "work_function_eV": {"clean": 4.91, "with_it": 4.57}, "d_band_centre_of_the_bonded_atoms_when_clean_eV": -0.83, "largest_move_of_a_slab_atom_Å": 0.23, "wavenumbers_cm-1": "55 63 78 123 126 145 158 162 184 223 237 263 277 279 296 304 311 336 347 371 384 395 435 441 474 535 549 557 602 778 807 833 847 880 905 952 984 996 1007 1054 1115 1135 1165 1219 1262 1306 1329 1396 1407 1408 1421 1429 1449 1458 1474 2908 2921 2967 3019 3044 3070 3093 3109", "poses_and_their_eV_above_it_on_the_structures_mesh": [["Ru to 2 Al and 2 Ru; C to 1 Al and 2 Ru (×3); O to 1 Ru (×3)", 0.0], ["Ru to 2 Al and 2 Ru; C to 1 Al and 2 Ru (×2); O to 1 Ru (×2)", 0.73], ["Ru to 1 Al and 2 Ru; C to 1 Ru; C to 1 Al and 2 Ru; O to 1 Al; C to 1 Al and 1 Ru; O to 1 Ru", 0.85], ["Ru to 2 Al and 2 Ru; C to 1 Ru; H to 1 Ru; C to 1 Al and 2 Ru (×2); O to 1 Ru (×2)", 1.12]], "structure_Å": "Ru1 0.00 0.00 2.08; C2 -1.19 -0.70 3.83; H3 -1.70 -1.65 3.71; C4 0.22 -0.66 4.13; H5 0.79 -1.57 4.29; C6 0.78 0.65 4.08; H7 1.87 0.73 4.11; C8 0.00 1.80 4.70; H9 0.04 1.67 5.80; H10 0.49 2.75 4.47; C11 -1.46 1.81 4.22; H12 -1.65 2.66 3.55; H13 -2.15 1.93 5.07; C14 -1.82 0.52 3.52; H15 -2.81 0.47 3.07; C16 1.97 -0.38 1.59; O17 3.03 -0.33 2.25; C18 -0.37 -2.12 1.49; O19 -0.76 -3.05 2.22; C20 0.04 2.04 1.56; O21 0.55 3.03 2.12; Al(s) 1.17 0.91 -0.14; Al(s) -1.45 -0.79 -0.02; Ru(s) -1.30 1.76 0.10; Ru(s) 1.16 -1.75 0.19; Ru(s) 3.54 -0.03 0.08; Ru(s) -1.27 -3.42 0.05; Ru(s) 1.09 3.49 0.04"}, "run_times": ["a search for a fragment's poses with the learned potential PET-MAD (133 atoms): 1,527 s on 16 vCPUs (AMD EPYC).", "relaxations with a learned potential, and not DFT (133 atoms): 50 s on one shared H100.", "rev-vdW-DF2 relaxation of a slab, 6 runs (112 to 133 atoms): 59 to 706 s each on 16 vCPUs (AMD EPYC, Intel Xeon).", "rev-vdW-DF2 single point on a slab, with a search for lower electronic states, 3 runs (112 to 133 atoms): 43 to 1,728 s each on 16 vCPUs (AMD EPYC, Intel Xeon).", "r²SCAN+rVV10 single point on a slab, with a search for lower electronic states, 2 runs (112 to 133 atoms): 177 to 558 s each on 16 vCPUs (AMD EPYC, Intel Xeon).", "optB88-vdW single point on a slab, with a search for lower electronic states, 2 runs (112 to 133 atoms): 110 to 302 s each on 16 vCPUs (AMD EPYC, Intel Xeon).", "RPBE single point on a slab, with a search for lower electronic states, 2 runs (112 to 133 atoms): 69 to 72 s each on 16 vCPUs (AMD EPYC).", "rev-vdW-DF2 force constants of an adsorbate by finite differences in the DFT code, 4 runs (133 atoms): 909 to 1,169 s each on 16 vCPUs (AMD EPYC)."]}